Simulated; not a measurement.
{"formula": "Tb4Ir7Ge6", "space_group": "Im-3m", "property": "optical response and colour of a metal", "method": {"name": "r²SCAN", "program": "our DFT code", "known_error": "In our tests on 21 metals, its reflectance near 633 nm missed the measured one by 4 percentage points in the median, but by 19 to 28 in copper, TiN and AuAl₂, and in an earlier test by 38 in VN."}, "notes": ["The spectrum is that of independent particles, without local fields or spin–orbit coupling. The free electrons' damping isn't calculated, but taken as 0.1 eV. The transitions between bands are smeared by 0.1 eV, and their lifetimes, which would smooth peaks and dips, are left out.", "A reflectance is a flat surface's at normal incidence, and the colour is that of its mirror reflection in daylight. They and ε are means over polarisations. The film is free-standing and has that mean ε, and the sunlight is AM1.5G. The sphere is far smaller than the wavelength, and a value for a range is a mean over photon energy. The dip is the lowest clear local minimum from 390 to 750 nm, and its place is only rough.", "The 4f electrons of Tb are held in the core, so every transition from or to them is missing.", "The lowest plasmon is taken as the first energy at which ε₁ rises through zero with an ε₂ under 2, or under 5 if that zero is sharp. The strongest peak of energy loss can lie far higher. Over 8 eV ε₁ often grazes zero, so the plasmon can be many eV wide, and another zero could have counted. Its energy hasn't been tested against measurement.", "The remaining notes are on the crystal's structure and ground state.", "Tb is calculated as trivalent, with its 4f electrons held in the core, so their moment and levels are left out. Its PAW file is pslibrary's, regenerated with an added f projector that was set by agreement with VASP.", "The ground state's values with spin–orbit coupling are our DFT code's without it, plus the changes that VASP finds in r²SCAN, since our DFT code can't add it with our PAW files that hold 4f electrons in the core."], "values": {"unscreened_plasma_energy_of_free_electrons_eV": 2.47, "lowest_plasmon_eV": 17.37, "interband_onset_eV": null, "reflectance_percent": {"450 nm": 50, "550 nm": 54, "633 nm": 49, "650 nm": 48}, "permittivity_at_633_nm": {"ε1": 22, "ε2": 17}, "dip_in_reflectance": {"wavelength_nm": 410, "reflectance_percent": 47}, "interband_ε2": {"0.5 eV": 37, "0.75 eV": 17, "1 eV": 4.7, "1.25 eV": 8.5, "1.5 eV": 11, "2 eV": 18, "3 eV": 18, "5 eV": 11}, "colour_CIELAB": {"L*": 78, "a*": -5, "b*": 2, "C*": 6}, "sunlight_absorbed_by_an_opaque_piece_percent": 53, "daylight_through_a_10_nm_film_percent": 16, "absorption_of_a_small_sphere_in_water_um2_per_um3": {"400 to 700 nm": 8.2, "700 to 1350 nm": 2.6}, "mean_interband_ε2_from_800_to_2500_nm": 13}, "structure": {"cell": {"a": 8.369}, "sites": [["Tb", "8c", 0.25, 0.25, 0.25], ["Ir", "2a", 0, 0, 0], ["Ir", "12d", 0.25, 0, 0.5], ["Ge", "12e", 0.3203, 0, 0]], "relaxed_in": "r²SCAN", "starting_structure": "a calculated one from the Materials Project"}, "ground_state": {"method": "r²SCAN", "program": "our DFT code", "energy_above_hull_meV_per_atom": 0, "magnetic_order_without_4f_moments": "none"}, "notes_on_the_results": {"notes": ["The mean ε₁ first rises through zero at 0.37 eV, but with an ε₂ of 47 that is too damped to count as a plasmon. The lowest zero that is sharp, or has little loss, is the plasmon at 17.37 eV.", "Up to 8 eV, the mean ε₂ of the transitions between bands has local peaks of 41 at 0.4 eV, 29 at 2.4 eV and 13 at 5.4 eV. It is already over 1 at 0.3 eV, the lowest energy that is looked at, so no onset is given. A clear window, in which it stays under 1 just above the plasmon, is looked for only where the plasmon lies under 5 eV.", "Between 0.5 and 5 eV, a small sphere of it in water absorbs with its most prominent peak at 0.84 eV, where its cross-section for each volume is 8.8 μm² per μm³ and ε is −0.40 + 9.2i. By 5 eV that cross-section has risen further, to 38. The sphere's plasmon needs ε₁ near −3.5 and a small ε₂."]}, "run_times": {"this_property": ["Our DFT code, r²SCAN single point with independent-particle optics (17 atoms, 6×6×6 k-mesh, 267 bands, k·p interpolation between the k-points): 1.9 min on 4 vCPUs (AMD EPYC)."]}}